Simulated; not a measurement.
{"material": "amorphous SiO₂/largely crystalline HfO₂ with an oxide layer of 75% Sr and 25% Lu", "family": "dipole layers between amorphous silica and largely crystalline hafnia", "design": {"dopant": "Sr", "codopant": "Lu", "share": 25}, "added_cations_1e14_per_cm2": {"Lu": 1.81, "Sr": 5.44}, "method": "Learned potentials made this structure. NEP89 quenched the two films, and PET-MAD relaxed them, and then, with every mass set to 25 u, melted the middle of the stack at 5000 K, held it at 3200 K for 4.5 ps, cooled it to 1400 K in 9 ps and then to 100 K, and relaxed it. r²SCAN at 500 eV (PAW, Γ point, dipole correction) then relaxed it for up to 12 steps, towards 0.12 eV/Å. Atoms tagged 0 stayed where the potentials put them, and those tagged 2 moved as one body. The undoped stacks' and crystalline oxides' values were calculated beforehand in the DFT code, with the same PAW files. A threshold shift is the vacuum step of a blank, which is the same stack with a layer of HfO₂, less this stack's.", "check_against_measurements": "This method missed its check: for six elements, differences between mean shifts were 0.32 V off, where 0.25 was allowed and predicting no change gives 0.44. That supports a large change's direction, and not its size. The other quantities are unchecked. No measured shift was compared for Lu. Measured with Sr alone, in other stacks: the most negative of five caps of unknown dose (Kirsch et al., Applied Physics Letters, 2008), whose shifts were 0.25 to 0.6 V in size (Sivasubramani et al., VLSI Symposium 2007).", "limits": "There is no silicon channel, gate metal or fixed charge, and the layer was put at the interface by hand. The potentials have no explicit long-range electrostatics. PET-MAD's energies favour large dipoles more than r²SCAN's do, so it probably exaggerates differences between layers. The slab's free faces can set its gap. The melt's height is fixed by an assumed volume for each oxide, which the added thickness mostly repeats.", "note": "This is one small glass. Its step scatters from glass to glass by 0.6 to 1.2 V, depending on the layer, so only the mean of many is a prediction. A state's shares are as the DFT code divides it among the atoms, and another division would give other shares.", "zero_of_the_shifts": "The blank only adds HfO₂ to HfO₂, which should shift nothing, yet its vacuum step lies 0.26 ± 0.05 V from that of the stack with no layer, for an unknown cause. So the zero of these shifts is unsure by about that much, and those from the blank were mostly more negative than the measured ones.", "threshold_shift_of_all_cells_V": {"mean": -1.041, "standard_error": 0.085, "cells": 128, "mean_from_the_stack_with_no_layer": -0.776}, "r2SCAN": {"vacuum_step_hafnia_less_silica_eV": 1.899, "slab_gap_eV": 2.365, "highest_filled_state_shares": {"Si": 0.0, "O": 0.95, "Hf": 0.04, "Sr": 0.0, "Lu": 0.01}, "lowest_empty_state_shares": {"Si": 0.28, "O": 0.69, "Hf": 0.0, "Sr": 0.03, "Lu": 0.0}, "threshold_shift_V": -3.166, "largest_force_left_eV_per_angstrom": 0.1, "dopants": {"Lu": {"effective_coordination_number": 5.31, "oxygen_bond_angstrom": 2.211, "share_of_its_oxygens_on_Si": 0.42, "share_of_its_oxygens_on_Hf": 0.58}, "Sr": {"effective_coordination_number": 4.63, "oxygen_bond_angstrom": 2.529, "share_of_its_oxygens_on_Si": 0.55, "share_of_its_oxygens_on_Hf": 0.45}}, "Si_O_Si_bridges": 44, "oxygens_on_one_Si": 8, "O_O_bonds": 0}, "structure_from_the_learned_potentials": {"cell_angstrom": [10.5, 10.5, 29.0], "elements": "Si O Si O O O O O O Si O O Si O O O Si O O O Si O O O Si O O O O O Si O Si Si Si Si Si Si O O O O O Si Si O O O Si O O Si O Si Si O O Si O Si O O O O Si O O O O O Si O O O O Hf O O O O Hf O O Hf O Hf Hf O O O O O Hf O Hf O Hf O Hf Hf Hf O Hf O Hf O Hf O Hf O O Hf O O Hf O Hf O O O O O O Hf Hf Hf Hf O O O O Hf O O O O O O O O O Hf O O Sr O O Sr Sr Lu O O Sr Sr O O O Sr O O Lu", "tags": "11010110011110111000000011111010111100011100100100101001100110111001000112222112122212121111211211121212221122211211221112111221122222221111221211111111111111111", "positions_angstrom": [[1.132, 5.772, 12.591], [8.324, 0.832, 12.528], [9.562, 9.841, 6.46], [0.119, 6.588, 11.513], [8.583, 8.67, 5.852], [9.643, 3.532, 11.176], [0.828, 1.471, 11.818], [3.155, 3.699, 8.016], [9.185, 4.072, 5.756], [5.352, 5.103, 10.397], [4.207, 10.172, 9.882], [8.835, 7.864, 13.062], [7.17, 7.665, 9.69], [2.905, 9.26, 7.748], [2.664, 8.134, 10.221], [5.69, 3.679, 9.654], [2.814, 9.516, 9.347], [1.441, 1.63, 7.451], [7.373, 2.01, 5.935], [2.531, 6.176, 7.465], [7.741, 3.559, 6.387], [5.068, 5.57, 7.745], [2.299, 7.861, 5.525], [6.284, 1.317, 8.207], [8.631, 0.638, 14.156], [1.271, 3.018, 9.726], [10.2, 9.368, 11.301], [5.323, 5.003, 11.977], [5.797, 0.496, 11.842], [8.574, 0.166, 7.477], [5.211, 9.718, 11.072], [7.752, 3.458, 8.042], [2.848, 8.223, 11.853], [6.751, 2.603, 9.093], [5.881, 4.238, 13.343], [7.07, 1.572, 11.89], [7.122, 0.737, 6.95], [2.515, 6.272, 5.848], [0.587, 4.054, 7.471], [2.016, 9.571, 12.352], [6.544, 2.833, 12.74], [3.846, 5.514, 9.875], [2.121, 0.061, 5.547], [1.067, 1.28, 5.882], [9.571, 7.896, 11.676], [4.037, 5.784, 5.371], [10.129, 0.573, 5.548], [1.591, 10.453, 9.847], [3.575, 5.255, 8.3], [0.416, 9.106, 6.972], [6.874, 5.228, 14.144], [7.108, 8.424, 6.551], [10.063, 10.418, 14.375], [5.492, 5.781, 6.185], [1.964, 9.177, 6.422], [8.658, 7.498, 10.318], [4.427, 8.68, 12.113], [1.657, 3.068, 8.187], [7.347, 8.009, 8.111], [0.639, 3.038, 11.262], [6.409, 8.848, 10.433], [6.373, 9.893, 6.392], [2.455, 6.831, 12.554], [1.502, 4.277, 11.96], [0.952, 10.4, 11.366], [0.985, 2.749, 5.173], [1.237, 5.369, 5.3], [7.472, 1.974, 10.364], [6.233, 7.219, 5.919], [6.572, 4.59, 5.859], [0.334, 4.105, 5.87], [6.518, 6.185, 9.937], [0.602, 9.53, 19.682], [2.396, 8.108, 22.006], [0.633, 3.175, 23.822], [4.145, 6.995, 22.293], [5.891, 5.588, 21.807], [2.34, 6.95, 17.996], [4.01, 9.548, 19.389], [7.649, 0.368, 23.758], [5.838, 10.436, 19.567], [4.141, 3.179, 23.82], [0.64, 0.366, 23.764], [4.139, 1.744, 22.295], [0.966, 4.498, 19.347], [0.645, 6.992, 22.3], [9.592, 5.596, 19.694], [7.637, 3.178, 23.817], [7.622, 1.406, 20.11], [7.652, 7.531, 16.109], [9.539, 6.7, 18.074], [9.359, 1.448, 18.068], [9.388, 4.327, 23.395], [7.116, 3.548, 16.65], [5.728, 5.54, 19.742], [2.384, 0.331, 21.81], [9.307, 0.053, 19.584], [0.588, 3.583, 16.561], [7.601, 2.618, 18.338], [2.387, 4.327, 23.395], [2.32, 0.234, 19.563], [5.889, 2.859, 22.0], [0.583, 8.211, 18.028], [4.138, 5.618, 23.761], [0.635, 1.741, 22.293], [4.151, 8.427, 23.821], [7.625, 7.862, 18.106], [0.661, 6.895, 20.189], [5.89, 4.328, 23.389], [7.645, 8.427, 23.819], [5.896, 8.111, 21.998], [3.995, 8.558, 17.334], [6.225, 6.256, 17.996], [9.388, 5.587, 21.814], [2.436, 5.875, 19.704], [6.161, 3.661, 19.292], [9.398, 9.58, 23.39], [9.399, 8.109, 22.006], [4.152, 1.449, 20.194], [2.385, 1.868, 18.244], [7.597, 9.356, 19.755], [0.65, 8.424, 23.827], [9.261, 9.238, 17.84], [4.262, 2.81, 18.584], [0.449, 2.821, 18.333], [7.64, 1.743, 22.289], [5.898, 9.577, 23.39], [7.678, 6.522, 20.09], [4.203, 6.859, 20.198], [5.892, 0.335, 21.807], [7.636, 5.62, 23.767], [7.645, 6.994, 22.294], [4.142, 0.368, 23.763], [2.386, 2.855, 22.01], [9.394, 0.334, 21.803], [2.381, 5.583, 21.811], [4.132, 3.937, 16.98], [0.583, 1.536, 20.142], [7.512, 10.07, 14.72], [5.929, 9.027, 17.881], [0.639, 5.616, 23.772], [2.396, 9.577, 23.395], [5.809, 1.362, 18.03], [9.387, 2.862, 22.001], [5.865, 8.264, 14.552], [4.772, 3.822, 14.411], [8.388, 2.033, 14.859], [1.733, 10.356, 15.437], [5.932, 1.598, 15.479], [5.702, 5.155, 16.159], [4.377, 6.964, 16.051], [0.582, 5.606, 14.055], [9.119, 4.228, 15.168], [9.435, 5.123, 9.61], [9.064, 3.872, 18.898], [4.143, 9.744, 15.755], [0.62, 8.202, 16.013], [2.265, 5.35, 15.928], [3.834, 4.416, 19.687], [2.144, 9.64, 17.701], [9.227, 8.493, 15.1]]}, "structure_after_r2SCAN": {"cell_angstrom": [10.5, 10.5, 29.0], "elements": "Si O Si O O O O O O Si O O Si O O O Si O O O Si O O O Si O O O O O Si O Si Si Si Si Si Si O O O O O Si Si O O O Si O O Si O Si Si O O Si O Si O O O O Si O O O O O Si O O O O Hf O O O O Hf O O Hf O Hf Hf O O O O O Hf O Hf O Hf O Hf Hf Hf O Hf O Hf O Hf O Hf O O Hf O O Hf O Hf O O O O O O Hf Hf Hf Hf O O O O Hf O O O O O O O O O Hf O O Sr O O Sr Sr Lu O O Sr Sr O O O Sr O O Lu", "tags": "11010110011110111000000011111010111100011100100100101001100110111001000112222112122212121111211211121212221122211211221112111221122222221111221211111111111111111", "positions_angstrom": [[1.411, 5.689, 12.518], [8.538, 0.666, 12.286], [9.562, 9.841, 6.46], [0.342, 6.473, 11.451], [8.583, 8.67, 5.852], [9.923, 3.436, 11.672], [1.129, 1.407, 11.846], [3.155, 3.699, 8.016], [9.185, 4.072, 5.756], [5.4, 5.086, 10.384], [4.441, 10.084, 9.759], [9.063, 7.747, 12.99], [7.323, 7.619, 9.695], [2.905, 9.26, 7.748], [2.853, 8.11, 10.206], [5.746, 3.635, 9.677], [2.982, 9.491, 9.344], [1.441, 1.63, 7.451], [7.373, 2.01, 5.935], [2.531, 6.176, 7.465], [7.741, 3.559, 6.387], [5.068, 5.57, 7.745], [2.299, 7.861, 5.525], [6.284, 1.317, 8.207], [8.753, 0.494, 13.951], [1.169, 3.003, 9.709], [10.448, 9.256, 11.211], [5.387, 4.998, 11.955], [6.0, 0.611, 11.619], [8.574, 0.166, 7.477], [5.43, 9.737, 11.006], [7.752, 3.458, 8.042], [3.067, 8.2, 11.836], [6.799, 2.585, 9.071], [6.11, 4.102, 13.175], [7.375, 1.568, 11.703], [7.122, 0.737, 6.95], [2.515, 6.272, 5.848], [0.587, 4.054, 7.471], [2.214, 9.511, 12.36], [6.981, 2.999, 12.307], [3.895, 5.493, 9.863], [2.121, 0.061, 5.547], [1.067, 1.28, 5.882], [9.805, 7.794, 11.616], [4.037, 5.784, 5.371], [10.129, 0.573, 5.548], [1.811, 10.46, 9.874], [3.575, 5.255, 8.3], [0.416, 9.106, 6.972], [6.995, 5.137, 14.028], [7.108, 8.424, 6.551], [10.207, 10.352, 14.245], [5.492, 5.781, 6.185], [1.964, 9.177, 6.422], [8.826, 7.385, 10.27], [4.633, 8.725, 12.056], [1.657, 3.068, 8.187], [7.347, 8.009, 8.111], [0.902, 2.982, 11.37], [6.654, 8.829, 10.478], [6.373, 9.893, 6.392], [2.699, 6.789, 12.499], [1.882, 4.231, 11.844], [1.156, 10.338, 11.387], [0.985, 2.749, 5.173], [1.237, 5.369, 5.3], [7.8, 1.997, 10.164], [6.233, 7.219, 5.919], [6.572, 4.59, 5.859], [0.334, 4.105, 5.87], [6.599, 6.154, 9.92], [0.727, 9.273, 19.494], [2.55, 7.818, 21.814], [0.787, 2.884, 23.629], [4.299, 6.704, 22.1], [6.044, 5.297, 21.615], [2.494, 6.733, 17.822], [4.154, 9.276, 19.228], [7.803, 0.077, 23.566], [5.988, 10.156, 19.391], [4.295, 2.888, 23.627], [0.793, 0.075, 23.571], [4.293, 1.453, 22.102], [1.133, 4.287, 19.055], [0.799, 6.701, 22.107], [9.745, 5.339, 19.507], [7.791, 2.887, 23.625], [7.773, 1.125, 19.92], [7.816, 7.318, 15.938], [9.693, 6.445, 17.879], [9.5, 1.181, 17.863], [9.541, 4.037, 23.202], [7.338, 3.324, 16.502], [5.877, 5.26, 19.556], [2.537, 0.04, 21.617], [9.447, -0.202, 19.4], [0.719, 3.256, 16.351], [7.761, 2.359, 18.18], [2.541, 4.036, 23.202], [2.469, -0.021, 19.393], [6.043, 2.568, 21.807], [0.728, 7.972, 17.858], [4.291, 5.328, 23.568], [0.789, 1.45, 22.1], [4.305, 8.136, 23.629], [7.771, 7.585, 17.949], [0.801, 6.639, 19.994], [6.044, 4.038, 23.196], [7.798, 8.137, 23.626], [6.049, 7.82, 21.805], [4.114, 8.286, 17.189], [6.41, 5.955, 17.808], [9.542, 5.297, 21.621], [2.585, 5.647, 19.535], [6.288, 3.374, 19.126], [9.552, 9.289, 23.198], [9.552, 7.818, 21.813], [4.301, 1.18, 19.986], [2.527, 1.604, 18.049], [7.765, 9.08, 19.552], [0.804, 8.133, 23.634], [9.401, 8.99, 17.585], [4.421, 2.516, 18.378], [0.588, 2.555, 18.162], [7.794, 1.453, 22.096], [6.052, 9.286, 23.197], [7.834, 6.255, 19.89], [4.366, 6.586, 20.0], [6.046, 0.044, 21.615], [7.79, 5.329, 23.574], [7.799, 6.704, 22.101], [4.296, 0.077, 23.57], [2.54, 2.565, 21.817], [9.547, 0.043, 21.61], [2.535, 5.292, 21.619], [4.351, 3.5, 16.668], [0.729, 1.28, 19.937], [7.642, 9.912, 14.49], [6.056, 8.725, 17.725], [0.793, 5.326, 23.579], [2.55, 9.286, 23.202], [5.985, 1.082, 17.844], [9.541, 2.571, 21.808], [6.034, 8.005, 14.472], [5.091, 3.383, 14.141], [8.377, 1.914, 14.531], [1.917, 10.278, 15.387], [6.022, 1.351, 15.362], [5.878, 4.866, 16.015], [4.526, 6.668, 15.91], [0.857, 5.435, 13.961], [9.3, 4.032, 14.988], [9.215, 4.827, 10.1], [9.231, 3.579, 18.788], [4.276, 9.485, 15.613], [0.814, 8.049, 15.843], [2.401, 5.064, 15.887], [3.964, 4.2, 19.325], [2.299, 9.398, 17.56], [9.387, 8.429, 15.091]]}, "run_times": ["melt and quench of 2 cells with the learned potential PET-MAD, 64 runs (161 atoms): 2,335 to 5,266 s each on 4 vCPUs (AMD EPYC, Intel Xeon).", "r²SCAN relaxation, 128 runs (161 atoms): 110 to 1,275 s each on 16 vCPUs (AMD EPYC, Intel Xeon).", "HSE06 single point, 4 runs (161 atoms): 382 to 676 s each on 16 vCPUs (AMD EPYC)."]}